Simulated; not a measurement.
{"formula": "Ni2CuGa2", "space_group": "P4/mbm", "property": "orbital make-up of the electronic states", "method": {"name": "r²SCAN, with Löwdin's projections of the states", "program": "our DFT code", "known_error": "In our tests on 61 crystals, our DFT code and VASP agreed within 0.05 eV on a centre and 1 point on a share nine times in ten, but another choice of orbitals often changes a share by 10 to 60% of itself, and typically moves a centre by 0.1 eV, or by 0.3 for an early metal's d and 0.7 for a metal's p."}, "notes": ["Our DFT code projects the states on free atoms' orbitals, made orthogonal by Löwdin's method, and our own script averages over energy, so counts and shares are approximate.", "A shell's centre is the mean energy of the middle 80% of its filled states, over all its element's atoms, and its marks are the means around their 10% and 90% points. Its count includes its share of the bonds, so a formally empty shell has one too.", "Energies are from the Fermi level, and states are counted down to −12 eV, or −17 for Ga 4s and Ga 4p. A shell may have gaps between its marks, so its centre is a mean and needn't be a level. Weight in a distant band can pull a mark far out, and the centre too.", "Densities of states are of both spins, and are converged to about 5%, except beside narrow peaks and in dips. Those at the Fermi level are averaged over about 0.1 eV, so beside a steep edge they take in its tail.", "The rest of the states lies in shells that aren't named, such as most elements' outer s, or in no orbital, as between the atoms. Most metals' empty p shells aren't projected on, so their neighbours' counts and shares take in part of that weight."], "values": {"filled_shells": {"Ni 3d": {"electrons_per_atom": 8.9, "centre_eV": -2.13, "lower_mark_eV": -3.8, "upper_mark_eV": -1.1}, "Cu 3d": {"electrons_per_atom": 9.8, "centre_eV": -2.85, "lower_mark_eV": -3.9, "upper_mark_eV": -1.8}, "Ga 4s": {"electrons_per_atom": 1.2, "centre_eV": -7.45, "lower_mark_eV": -10.3, "upper_mark_eV": -3.3}, "Ga 4p": {"electrons_per_atom": 2.5, "centre_eV": -4.18, "lower_mark_eV": -8.4, "upper_mark_eV": -0.9}}, "states_at_the_fermi_level_per_eV_per_atom": 0.41, "mean_states_per_eV_per_atom_in_ranges_from_the_fermi_level": {"−1.5 to 0 eV": 0.82, "−0.3 to 0 eV": 0.43, "0 to 0.3 eV": 0.33, "0 to 1.5 eV": 0.23}, "shares_at_the_fermi_level_percent": {"Ni 3d": 58, "Ga 4p": 26, "Cu 3d": 5, "Ga 4s": 3, "the rest": 9}, "states_at_the_fermi_level_per_eV_per_atom_of_its_element": {"Ni 3d": 0.6, "Cu 3d": 0.093, "Ga 4s": 0.03, "Ga 4p": 0.27}}, "structure": {"cell": {"a": 6.762, "c": 2.712}, "sites": [["Ni", "4g", 0.1347, 0.6347, 0], ["Cu", "2a", 0, 0, 0], ["Ga", "4h", 0.3361, 0.8361, 0.5]], "relaxed_in": "r²SCAN", "starting_structure": "a calculated one from the Alexandria database"}, "ground_state": {"method": "r²SCAN", "program": "our DFT code", "energy_above_hull_meV_per_atom": 96, "magnetic_order": "none"}, "notes_on_the_results": {"notes": ["Within 1.5 eV of the Fermi level the density of states, per eV and atom and averaged over about 0.1 eV, is highest (2.55) at −1.45 eV. Within 1.5 eV of the Fermi level it is lowest (0.19) at +1.30 eV."]}, "run_times": {"this_property": ["Our DFT code, r²SCAN single point with density of states (10 atoms, 468 k-points, 2,400-point k-mesh for the density of states): 39 s on 16 vCPUs (Intel Xeon)."]}}